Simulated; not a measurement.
{"formula": "PdAuBi4", "space_group": "I4/mcm", "property": "optical response and colour of a metal", "method": {"name": "r²SCAN+rVV10", "program": "dft", "known_error": "In our tests on 21 metals, its reflectance near 633 nm missed the measured one by 4 percentage points in the median, but by 19 to 28 in copper, TiN and AuAl₂, and in an earlier test by 38 in VN."}, "notes": ["The spectrum is that of independent particles, without local fields or spin–orbit coupling. The free electrons' damping isn't calculated, but taken as 0.1 eV. The transitions between bands are smeared by 0.1 eV, and their lifetimes, which would smooth peaks and dips, are left out.", "A reflectance is a flat surface's at normal incidence, and the colour is that of its mirror reflection in daylight. They and ε are means over polarisations. The film is free-standing and has that mean ε, and the sunlight is AM1.5G. The sphere is far smaller than the wavelength, and a value for a range is a mean over photon energy.", "The lowest plasmon is taken as the first energy at which ε₁ rises through zero with an ε₂ under 2, or under 5 if that zero is sharp. The strongest peak of energy loss can lie far higher. Over 8 eV ε₁ often grazes zero, so the plasmon can be many eV wide, and another zero could have counted. Its energy hasn't been tested against measurement."], "values": {"unscreened_plasma_energy_of_free_electrons_eV": 4.34, "polarisation_of_plasmon_and_onset": "none, as they are those of the mean ε", "lowest_plasmon_eV": 12.18, "interband_onset_eV": null, "reflectance_percent": {"450 nm": 63, "550 nm": 64, "633 nm": 65, "650 nm": 65}, "permittivity_at_633_nm": {"ε1": -7.7, "ε2": 31}, "interband_ε2": {"0.5 eV": 117, "0.75 eV": 87, "1 eV": 51, "1.25 eV": 45, "1.5 eV": 34, "2 eV": 30, "3 eV": 19, "5 eV": 6.1}, "plasmonic_quality_−ε1/ε2_at_633_nm": 0.25, "colour_CIELAB": {"L*": 84, "a*": 1, "b*": 1, "C*": 1}, "sunlight_absorbed_by_an_opaque_piece_percent": 32, "daylight_through_a_10_nm_film_percent": 15, "width_of_hyperbolic_range_eV": 0.0, "absorption_of_a_small_sphere_in_water_um2_per_um3": {"400 to 700 nm": 11, "700 to 1350 nm": 3.6}, "mean_interband_ε2_from_800_to_2500_nm": 63}, "structure": {"cell": {"a": 6.95, "c": 12.638}, "sites": [["Pd", "4a", 0, 0, 0.25], ["Au", "4c", 0, 0, 0], ["Bi", "16l", 0.1633, 0.6633, 0.1304]], "relaxed_in": "r²SCAN+rVV10", "starting_structure": "a calculated one from the Alexandria database"}, "ground_state": {"method": "r²SCAN+rVV10", "program": "dft", "energy_above_hull_meV_per_atom": 82, "magnetic_order": "none"}, "notes_on_the_results": {"notes": ["The free electrons' plasma energy is 4.34 eV (4.3 across c and 4.4 along c). With the transitions between bands, the lowest plasmon lies at 12.18 eV, where the mean ε₁ rises through zero and ε₂, with the free electrons' part, is 1.0.", "The mean ε₂ of the transitions between bands is already over 1 at 0.3 eV, the lowest energy that is looked at, so no onset is given. A clear window, in which it stays under 1 just above the plasmon, is looked for only where the plasmon lies under 5 eV.", "At 633 nm, depending on the polarisation, it reflects 64% across c and 67% along c, a contrast of 3 points.", "The absorption of a small sphere of it in water has no strong, clear peak between 0.5 and 5 eV, but rises to 77 μm² per μm³ by 5 eV. The sphere's plasmon needs ε₁ near −3.5 and a small ε₂.", "The remaining notes are on the crystal's structure and ground state.", "Another structure of this formula, one from Alexandria in space group P2_1/c, lies 64 meV per atom below the crystal."]}, "run_times": {"this_property": ["r²SCAN+rVV10 single point with independent-particle optics (12 atoms, 200 k-points, 100-point k-mesh for the optics, 194 bands, k·p interpolation between the k-points): 2.5 min on 4 vCPUs (Intel Xeon)."]}}